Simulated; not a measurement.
{"formula": "Rb2UO2I4", "space_group": "C2/m", "property": "relaxed structure and formation energy", "method": {"name": "r²SCAN+rVV10", "program": "dft", "known_error": "On compounds of Pa to Cm in our tests, with or without rVV10, it missed over 50 measured formation enthalpies by 0.07 to 0.08 eV per atom and 147 volumes by 2.2% on average. Its competing phases and elements may have used any of our builds. Put on one zero, their energies agreed within 0.13 meV per atom in nine of ten, but about one magnetic run in fifty ended in another state."}, "notes": ["A learned potential took the relaxation's first steps, and DFT finished it. No distortion of lower symmetry was looked for, except any that an order of spins or orbitals brings, so the crystal may be unstable against one.", "The values with spin–orbit coupling rest on a further run, with no atom moved. All the others leave it out. With Pa to Cm we haven't tested the coupling's effect on the formation energy against measurement, and it can differ much between functionals and between programs.", "The hull is built from a list of measured and predicted phases of these elements, in the same method. Most of those were relaxed by a learned potential and then loosely by DFT, which in a few left the potential's cell as it was.", "In our tests the cohesive energies of Th to Cm missed by up to 1 eV per atom.", "The formation energy is relative to bcc Rb, α-U, O₂ molecules and solid I₂.", "Our list of phases has no other structure of this formula, so none was compared.", "Uranium has no stable isotope, so this crystal is radioactive.", "Where empty 5f levels set the gap, that in r²SCAN+rVV10 can be far narrower than a hybrid functional's, and we haven't tested it against measurement.", "With spin–orbit coupling a gap in r²SCAN+rVV10 is usually too narrow, so it needn't be nearer the real one than the gap without."], "values": {"formation_energy_eV_per_atom": -1.953, "energy_above_hull_meV_per_atom": 67, "cohesive_energy_eV_per_atom": 4.08, "band_gap_eV": 1.47, "gap_is_direct": true, "least_direct_gap_eV": 1.47, "density_g_per_cm3": 4.75, "volume_Å3_per_atom": 36.81, "magnetic_order": "none", "formation_energy_with_spin_orbit_eV_per_atom": -1.956, "band_gap_with_spin_orbit_eV": 1.22, "least_direct_gap_with_spin_orbit_eV": 1.27, "dimensions_of_bonding": 3, "is_polar": false, "nearest_neighbours_Å": {"U–O": 1.77, "U–I": 3.05, "Rb–O": 3.3}, "neighbours": {"Rb": "1 O at 3.30 Å and 8 I at 3.72 to 3.89 Å", "U": "2 O at 1.77 Å (180° apart) and 4 I at 3.05 Å [UO₂I₄ octahedron, uneven bonds, angles 87 to 93°]", "O": "1 U at 1.77 Å and 1 Rb at 3.30 Å", "I": "1 U at 3.05 Å and 4 Rb at 3.72 to 3.89 Å"}, "lowest_mixture_of_other_formulas": [{"formula": "UO2I", "space_group": "Cmcm", "share_of_atoms": 0.444, "formation_energy_eV_per_atom": -2.81, "structure_is_by_analogy": true}, {"formula": "RbI", "space_group": "Fm-3m", "share_of_atoms": 0.333, "formation_energy_eV_per_atom": -1.71, "structure_is_from": "the Materials Project"}, {"formula": "RbI3", "space_group": "Pnma", "share_of_atoms": 0.222, "formation_energy_eV_per_atom": -0.905, "structure_is_from": "the Materials Project"}], "energy_above_that_mixture_meV_per_atom": 67}, "structure": {"cell": {"a": 12.366, "b": 8.461, "c": 6.387, "beta": 97.51}, "sites": [["Rb", "4i", 0.3461, 0, 0.196], ["U", "2a", 0, 0, 0], ["O", "4i", 0.1168, 0, 0.8665], ["I", "8j", 0.1129, 0.2591, 0.2815]], "relaxed_in": "r²SCAN+rVV10", "before_relaxation": {"source": "a calculated one from the Alexandria database", "space_group": "C2/m", "cell": {"a": 12.675, "b": 8.608, "c": 7.008, "beta": 100.67}, "sites": [["Rb", "4i", 0.3418, 0, 0.1727], ["U", "2a", 0, 0, 0], ["O", "4i", 0.1215, 0, 0.8992], ["I", "8j", 0.1056, 0.2552, 0.2758]]}}, "notes_on_the_results": {"notes": ["No moments survive from a start with parallel spins.", "The band gap is direct, at the zone-boundary point k = (0, 0, 0.5). Here k is in the reciprocal axes of the conventional cell."]}, "run_times": {"relaxation_and_ground_state": ["The learned potential PET-OMat, first guess at the structure, which DFT may not use (9 atoms): 6 s on 4 vCPUs (AMD EPYC).", "r²SCAN+rVV10 single point, 2 runs (9 atoms): 11 s (24 k-points) and 18 s (30 k-points, spin-polarised) on 4 vCPUs (Intel Xeon).", "r²SCAN+rVV10 relaxation, 3 runs (9 atoms): from 15 s (30 k-points, 2 steps) to 1.9 min (30 k-points, 18 steps) on 16 vCPUs (Intel Xeon), summing to 2.6 min.", "r²SCAN+rVV10 single point with band energies (9 atoms, 30 k-points, bands at 75 k-points): 11 s on 16 vCPUs (Intel Xeon).", "r²SCAN+rVV10 single point with band energies (9 atoms, 30 k-points, bands at 26 k-points): 22 s on 4 vCPUs (Intel Xeon).", "r²SCAN+rVV10+SOC single point with band energies, 2 runs (9 atoms, 24 k-points): 8 s (bands at 10 k-points) and 17 s (with a search for the band edges over many further k-points) on 16 vCPUs (Intel Xeon).", "Together these used 55 vCPU-minutes."]}}